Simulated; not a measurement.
{"material": "amorphous SiO₂/largely crystalline HfO₂ with an oxide layer of 75% Sn and 25% W", "family": "dipole layers between amorphous silica and largely crystalline hafnia", "design": {"dopant": "Sn", "codopant": "W", "share": 25}, "added_cations_1e14_per_cm2": {"Sn": 5.44, "W": 1.81}, "method": "Learned potentials made this structure. NEP89 quenched the two films, and PET-MAD relaxed them, and then, with every mass set to 25 u, melted the middle of the stack at 5000 K, held it at 3200 K for 4.5 ps, cooled it to 1400 K in 9 ps and then to 100 K, and relaxed it. r²SCAN at 500 eV (PAW, Γ point, dipole correction) then relaxed it for up to 12 steps, towards 0.12 eV/Å. Atoms tagged 0 stayed where the potentials put them, and those tagged 2 moved as one body. The undoped stacks' and crystalline oxides' values were calculated beforehand in the DFT code, with the same PAW files. A threshold shift is the vacuum step of a blank, which is the same stack with a layer of HfO₂, less this stack's.", "check_against_measurements": "This method missed its check: for six elements, differences between mean shifts were 0.32 V off, where 0.25 was allowed and predicting no change gives 0.44. That supports a large change's direction, and not its size. The other quantities are unchecked. No measured shift was compared for Sn. No measured shift was compared for W.", "limits": "There is no silicon channel, gate metal or fixed charge, and the layer was put at the interface by hand. The potentials have no explicit long-range electrostatics. PET-MAD's energies favour large dipoles more than r²SCAN's do, so it probably exaggerates differences between layers. The slab's free faces can set its gap. The melt's height is fixed by an assumed volume for each oxide, which the added thickness mostly repeats.", "note": "This is one small glass. Its step scatters from glass to glass by 0.6 to 1.2 V, depending on the layer, so only the mean of many is a prediction. A state's shares are as the DFT code divides it among the atoms, and another division would give other shares.", "zero_of_the_shifts": "The blank only adds HfO₂ to HfO₂, which should shift nothing, yet its vacuum step lies 0.26 ± 0.05 V from that of the stack with no layer, for an unknown cause. So the zero of these shifts is unsure by about that much, and those from the blank were mostly more negative than the measured ones. This layer's mean shift is negative from the blank and positive from the stack with no layer, so the calculation doesn't show which way it moves a threshold.", "threshold_shift_of_all_cells_V": {"mean": -0.111, "standard_error": 0.076, "cells": 116, "mean_from_the_stack_with_no_layer": 0.153}, "r2SCAN": {"vacuum_step_hafnia_less_silica_eV": -0.618, "slab_gap_eV": 2.113, "highest_filled_state_shares": {"Si": 0.0, "O": 0.93, "Hf": 0.06, "Sn": 0.0, "W": 0.0}, "lowest_empty_state_shares": {"Si": 0.03, "O": 0.59, "Hf": 0.03, "Sn": 0.34, "W": 0.01}, "threshold_shift_V": -0.862, "largest_force_left_eV_per_angstrom": 0.109, "dopants": {"Sn": {"effective_coordination_number": 4.47, "oxygen_bond_angstrom": 1.99, "share_of_its_oxygens_on_Si": 0.22, "share_of_its_oxygens_on_Hf": 0.65}, "W": {"effective_coordination_number": 4.42, "oxygen_bond_angstrom": 1.829, "share_of_its_oxygens_on_Si": 0.1, "share_of_its_oxygens_on_Hf": 0.6}}, "Si_O_Si_bridges": 45, "oxygens_on_one_Si": 6, "O_O_bonds": 0}, "structure_from_the_learned_potentials": {"cell_angstrom": [10.5, 10.5, 30.0], "elements": "Si O Si O O O O O O Si O O Si O O O Si O O O Si O O O Si O O O O O Si O Si Si Si Si Si Si O O O O O Si Si O O O Si O O Si O Si Si O O Si O Si O O O O Si O O O O O Si O O Hf O O O O O O O O Hf Hf O Hf O O Hf O O O O O O O O O Hf Hf Hf Hf Hf Hf Hf O Hf O O O O O Hf Hf Hf Hf O O O Hf O O O Hf O O O Hf O O O O O Hf Hf O O O O Hf O Hf O O O O O O Sn Sn O Sn O O O W W O Sn Sn Sn O O O O O O O O O", "tags": "00101001100001000111111100000101000011100011011011010110011001000110111021122122111211212121211222121211122111121121221122221122221212211212122111111111111111111111111111", "positions_angstrom": [[4.132, 8.754, 6.162], [2.688, 8.373, 5.461], [10.151, 9.433, 12.203], [7.721, 10.191, 6.524], [8.768, 8.52, 12.457], [3.812, 10.216, 6.77], [1.936, 1.716, 6.281], [3.996, 2.792, 10.451], [5.184, 10.452, 12.414], [5.612, 3.394, 6.874], [0.353, 2.418, 8.371], [10.269, 0.332, 6.877], [8.254, 7.881, 8.698], [9.479, 2.752, 10.589], [8.756, 3.938, 8.133], [3.432, 5.638, 8.581], [9.342, 2.672, 8.964], [1.482, 2.159, 10.742], [1.526, 5.403, 16.971], [6.396, 1.921, 10.93], [3.439, 7.455, 11.856], [5.907, 4.538, 10.908], [5.631, 2.262, 13.417], [1.226, 6.24, 9.937], [0.407, 1.832, 6.832], [3.043, 1.366, 8.55], [9.001, 9.326, 8.681], [4.945, 4.82, 6.451], [0.233, 7.231, 5.782], [0.594, 8.424, 11.363], [9.237, 6.753, 6.221], [3.332, 7.792, 10.256], [8.638, 3.799, 6.506], [2.546, 6.866, 9.206], [3.883, 5.871, 7.026], [1.753, 7.31, 6.308], [0.818, 6.795, 11.39], [5.688, 3.498, 14.432], [3.126, 0.273, 10.948], [9.83, 2.774, 6.005], [2.514, 5.866, 6.13], [5.71, 3.415, 8.479], [0.209, 2.276, 13.065], [0.068, 1.89, 11.481], [7.04, 8.724, 6.304], [5.431, 4.818, 13.557], [10.065, 0.325, 11.391], [8.46, 1.379, 8.486], [5.544, 3.156, 10.13], [7.492, 0.391, 13.2], [4.424, 7.41, 7.05], [8.504, 7.045, 11.713], [5.634, 8.903, 5.5], [5.883, 5.535, 12.199], [6.251, 1.182, 12.415], [9.16, 6.843, 7.844], [8.917, 5.226, 5.793], [2.886, 1.654, 10.13], [8.048, 7.36, 10.194], [3.354, 1.25, 6.982], [6.888, 8.104, 7.826], [9.886, 6.188, 11.822], [7.098, 3.296, 6.209], [4.581, 2.198, 6.47], [8.854, 0.055, 7.636], [3.287, 8.798, 12.729], [2.866, 0.749, 13.613], [1.863, 7.658, 7.928], [7.358, 6.176, 12.39], [4.856, 6.755, 12.025], [3.56, 10.363, 12.45], [8.114, 7.74, 5.558], [9.193, 1.669, 24.485], [6.807, 1.735, 19.232], [3.255, 3.967, 18.577], [6.384, 1.666, 24.535], [9.194, 5.171, 24.483], [3.511, 9.532, 18.382], [1.454, 3.417, 22.724], [3.949, 8.667, 24.486], [6.092, 8.046, 17.498], [5.695, 6.546, 19.783], [1.53, 8.598, 18.954], [10.488, 10.416, 24.112], [6.91, 2.47, 17.282], [4.063, 3.126, 20.375], [3.944, 1.674, 24.481], [8.136, 5.238, 20.88], [7.822, 1.668, 23.012], [5.165, 8.75, 20.749], [3.985, 6.916, 22.526], [2.84, 6.899, 18.85], [9.2, 8.669, 24.486], [8.101, 1.764, 20.848], [5.923, 3.631, 19.719], [3.941, 5.171, 24.487], [6.383, 5.167, 24.536], [3.979, 3.424, 22.526], [7.463, 6.907, 16.457], [5.238, 6.918, 24.112], [6.663, 8.436, 19.49], [2.573, 5.169, 23.01], [9.655, 3.403, 20.427], [9.524, 6.955, 20.375], [3.925, 7.057, 20.488], [6.704, 3.418, 22.723], [10.491, 6.918, 24.108], [5.392, 10.15, 15.504], [8.097, 8.633, 20.845], [9.567, 2.791, 16.376], [0.178, 1.767, 20.923], [9.23, 3.416, 22.529], [1.583, 5.187, 19.061], [0.19, 1.599, 17.738], [7.821, 5.168, 23.012], [4.199, 0.025, 20.251], [9.233, 10.416, 22.528], [1.135, 5.168, 24.533], [0.093, 0.429, 15.926], [9.745, 0.178, 20.435], [1.134, 1.667, 24.539], [6.39, 8.669, 24.538], [6.708, 10.417, 22.72], [5.234, 3.418, 24.11], [1.952, 2.041, 16.284], [2.879, 1.567, 20.844], [6.709, 6.919, 22.725], [5.241, 10.416, 24.11], [1.457, 10.418, 22.724], [3.984, 10.414, 22.529], [0.052, 8.761, 20.443], [9.234, 6.919, 22.526], [8.486, 3.876, 18.655], [2.576, 8.669, 23.012], [2.57, 1.668, 23.013], [8.961, 1.011, 18.656], [2.561, 5.244, 14.539], [1.46, 6.92, 22.718], [2.998, 5.114, 20.812], [10.484, 3.416, 24.112], [1.302, 8.458, 16.884], [7.826, 8.668, 23.013], [1.141, 8.666, 24.535], [2.694, 8.743, 20.794], [0.198, 5.141, 20.632], [6.543, 7.517, 14.781], [4.61, 3.36, 15.594], [6.252, 10.321, 19.015], [4.483, 8.939, 16.78], [1.182, 1.286, 14.477], [0.59, 7.186, 14.71], [3.65, 2.701, 17.119], [0.592, 3.292, 18.784], [3.572, 7.462, 15.83], [4.432, 1.662, 18.59], [8.085, 3.737, 16.613], [2.032, 6.443, 15.619], [6.576, 5.209, 17.206], [6.997, 5.185, 19.207], [6.952, 9.422, 14.478], [10.477, 8.943, 15.531], [8.514, 8.802, 15.768], [0.864, 0.074, 18.838], [5.422, 1.515, 20.817], [8.84, 5.441, 16.222], [7.227, 3.612, 14.968], [2.159, 6.534, 12.269], [0.258, 9.83, 13.673], [8.123, 6.978, 18.729], [0.359, 6.874, 18.872]]}, "structure_after_r2SCAN": {"cell_angstrom": [10.5, 10.5, 30.0], "elements": "Si O Si O O O O O O Si O O Si O O O Si O O O Si O O O Si O O O O O Si O Si Si Si Si Si Si O O O O O Si Si O O O Si O O Si O Si Si O O Si O Si O O O O Si O O O O O Si O O Hf O O O O O O O O Hf Hf O Hf O O Hf O O O O O O O O O Hf Hf Hf Hf Hf Hf Hf O Hf O O O O O Hf Hf Hf Hf O O O Hf O O O Hf O O O Hf O O O O O Hf Hf O O O O Hf O Hf O O O O O O Sn Sn O Sn O O O W W O Sn Sn Sn O O O O O O O O O", "tags": "00101001100001000111111100000101000011100011011011010110011001000110111021122122111211212121211222121211122111121121221122221122221212211212122111111111111111111111111111", "positions_angstrom": [[4.132, 8.754, 6.162], [2.688, 8.373, 5.461], [10.225, 9.56, 12.084], [7.721, 10.191, 6.524], [8.835, 8.665, 12.361], [3.812, 10.216, 6.77], [1.936, 1.716, 6.281], [4.044, 2.861, 10.446], [5.268, 10.638, 12.328], [5.612, 3.394, 6.874], [0.353, 2.418, 8.371], [10.269, 0.332, 6.877], [8.254, 7.881, 8.698], [9.479, 2.847, 10.565], [8.756, 3.938, 8.133], [3.432, 5.638, 8.581], [9.342, 2.672, 8.964], [1.523, 2.314, 10.684], [1.536, 5.714, 16.78], [6.492, 2.074, 10.847], [3.537, 7.622, 11.761], [5.942, 4.684, 10.802], [5.686, 2.465, 13.295], [1.26, 6.246, 9.977], [0.407, 1.832, 6.832], [3.043, 1.366, 8.55], [9.001, 9.326, 8.681], [4.945, 4.82, 6.451], [0.233, 7.231, 5.782], [0.655, 8.523, 11.265], [9.237, 6.753, 6.221], [3.337, 7.886, 10.161], [8.638, 3.799, 6.506], [2.546, 6.866, 9.206], [3.883, 5.871, 7.026], [1.753, 7.31, 6.308], [0.89, 6.904, 11.402], [5.722, 3.737, 14.264], [3.129, 0.382, 10.946], [9.83, 2.774, 6.005], [2.514, 5.866, 6.13], [5.71, 3.415, 8.479], [0.242, 2.44, 12.968], [0.112, 2.012, 11.406], [7.04, 8.724, 6.304], [5.343, 5.017, 13.381], [10.146, 0.443, 11.259], [8.46, 1.379, 8.486], [5.576, 3.263, 10.108], [7.588, 0.617, 13.091], [4.424, 7.41, 7.05], [8.576, 7.14, 11.72], [5.634, 8.903, 5.5], [5.936, 5.708, 12.072], [6.329, 1.372, 12.329], [9.16, 6.843, 7.844], [8.917, 5.226, 5.793], [2.916, 1.749, 10.11], [8.088, 7.368, 10.193], [3.354, 1.25, 6.982], [6.888, 8.104, 7.826], [9.968, 6.315, 11.881], [7.098, 3.296, 6.209], [4.581, 2.198, 6.47], [8.854, 0.055, 7.636], [3.418, 8.941, 12.669], [2.96, 0.888, 13.596], [1.863, 7.658, 7.928], [7.434, 6.241, 12.37], [4.993, 6.982, 11.835], [3.649, 10.513, 12.424], [8.114, 7.74, 5.558], [9.262, 2.051, 24.227], [6.889, 2.071, 18.979], [3.309, 4.309, 18.347], [6.453, 2.049, 24.277], [9.262, 5.554, 24.224], [3.554, 9.891, 18.125], [1.523, 3.8, 22.465], [4.018, 9.05, 24.228], [6.112, 8.347, 17.244], [5.779, 6.898, 19.546], [1.6, 8.949, 18.734], [10.557, 10.798, 23.854], [6.975, 2.776, 17.025], [4.147, 3.493, 20.149], [4.013, 2.056, 24.223], [8.198, 5.61, 20.613], [7.89, 2.051, 22.754], [5.238, 9.119, 20.463], [4.054, 7.299, 22.268], [2.92, 7.252, 18.599], [9.268, 9.052, 24.227], [8.173, 2.143, 20.595], [5.991, 3.97, 19.448], [4.01, 5.554, 24.228], [6.452, 5.549, 24.278], [4.048, 3.807, 22.268], [7.518, 7.178, 16.253], [5.307, 7.3, 23.854], [6.733, 8.808, 19.218], [2.641, 5.552, 22.752], [9.722, 3.751, 20.184], [9.589, 7.321, 20.126], [4.01, 7.424, 20.236], [6.773, 3.801, 22.464], [10.56, 7.3, 23.849], [5.4, 10.369, 15.283], [8.174, 9.024, 20.564], [9.62, 3.077, 16.112], [0.24, 2.117, 20.666], [9.299, 3.799, 22.27], [1.647, 5.538, 18.851], [0.227, 1.932, 17.523], [7.89, 5.551, 22.753], [4.258, 0.4, 20.006], [9.302, 10.799, 22.27], [1.203, 5.551, 24.275], [0.149, 0.666, 15.767], [9.812, 0.514, 20.204], [1.202, 2.05, 24.281], [6.459, 9.052, 24.279], [6.776, 10.8, 22.462], [5.302, 3.801, 23.852], [1.979, 2.361, 16.082], [2.947, 1.949, 20.588], [6.778, 7.302, 22.467], [5.31, 10.799, 23.852], [1.526, 10.801, 22.465], [4.052, 10.797, 22.271], [0.138, 9.103, 20.23], [9.302, 7.302, 22.267], [8.546, 4.219, 18.393], [2.645, 9.052, 22.754], [2.639, 2.051, 22.754], [9.01, 1.344, 18.425], [2.564, 5.394, 14.389], [1.529, 7.302, 22.46], [3.07, 5.49, 20.562], [10.553, 3.799, 23.854], [1.448, 8.754, 16.635], [7.894, 9.051, 22.755], [1.209, 9.049, 24.277], [2.77, 9.111, 20.534], [0.255, 5.505, 20.394], [6.662, 7.764, 14.533], [4.662, 3.609, 15.432], [6.334, 10.676, 18.721], [4.468, 9.176, 16.553], [1.256, 1.5, 14.348], [0.626, 7.419, 14.52], [3.667, 3.0, 16.931], [0.643, 3.638, 18.546], [3.656, 7.658, 15.577], [4.483, 1.986, 18.374], [8.153, 4.043, 16.367], [2.083, 6.675, 15.398], [6.625, 5.501, 16.968], [7.056, 5.528, 18.959], [7.007, 9.672, 14.341], [10.534, 9.179, 15.372], [8.575, 9.092, 15.632], [0.909, 0.402, 18.596], [5.502, 1.867, 20.571], [8.907, 5.738, 15.972], [7.274, 3.936, 14.723], [2.272, 6.712, 12.234], [0.354, 10.008, 13.525], [8.187, 7.338, 18.45], [0.423, 7.234, 18.629]]}, "run_times": ["melt and quench of 2 cells with the learned potential PET-MAD, 64 runs (170 atoms): 2,104 to 5,144 s each on 4 vCPUs (AMD EPYC, Intel Xeon).", "r²SCAN relaxation, 128 runs (170 atoms): 124 to 938 s each on 16 vCPUs (AMD EPYC, Intel Xeon).", "HSE06 single point, 3 runs (170 atoms): 432 to 1,078 s each on 16 vCPUs (AMD EPYC, Intel Xeon)."]}